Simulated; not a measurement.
{"formula": "RbPuCl6", "space_group": "P-31c", "property": "refractive index and optical absorption", "method": {"name": "r²SCAN+rVV10 by independent particles, moved to HSE06's gap, without excitons, local fields, phonons or spin–orbit coupling", "program": "dft", "known_error": "We have no test on magnets, and in our tests on 54 other crystals with direct gaps over 1.2 eV, it missed the refractive index measured below the gap by 3% on average."}, "notes": ["In a magnet one shift for all transitions is crude, and those within an ion's own shell, which colour many such crystals, are missing. With Pu, spin–orbit coupling could lower the edge by anything from almost nothing to about 1.2 eV, and no value from this spectrum is corrected for that. If p, d or f levels of Pu form a band edge, spin–orbit coupling mixes them, which can brighten a weak or forbidden transition, though not one that parity forbids. r²SCAN+rVV10 misplaces the f levels of Pu, so the transitions from or to them are unreliable.", "Spin–orbit coupling, which is left out, splits a partly filled f shell, and may change the gap and this spectrum markedly.", "The onsets share the error of HSE06's gap. We have no test on such magnets, and in our tests on four magnetic dioxides of actinides HSE06 missed the measured gap by 0.3 eV on average.", "The remaining notes are on the crystal's structure and ground state.", "A partly filled 5f shell has several states in r²SCAN, and a calculation can end in one that is up to 0.1 eV per atom above the lowest, with another gap and another ranking of the magnetic orders.", "r²SCAN puts the filled 5f levels of plutonium too high and the empty ones too low, so the real gap may be much wider than r²SCAN's, as it was by 1.5 to 2 eV in our tests of three dioxides.", "r²SCAN+rVV10 can choose the wrong magnetic order, or give one to a crystal that really has none."], "caution": "Some of these results are doubtful; see the notes after them.", "values": {"refractive_index_at_long_wavelengths": 1.86, "electronic_permittivity": 3.45, "refractive_index_at_589_nm": 1.97, "refractive_index_at_589_nm_by_polarisation": {"across c": 1.97, "along c": 1.95}, "birefringence_at_long_wavelengths": 0.02, "birefringence_at_589_nm": 0.028, "abbe_number": null, "onset_of_direct_absorption_at_1_per_μm_eV": 2.7, "onset_above_band_gap_eV": 0.38, "onset_of_direct_absorption_at_10_per_μm_eV": 2.88, "direct_absorption_at_589_nm_per_μm": 0, "efficiency_of_an_ideal_solar_cell_0.5_μm_thick_by_direct_absorption_percent": 7.7}, "structure": {"cell": {"a": 6.833, "c": 12.62}, "sites": [["Rb", "2c", "1/3", "2/3", 0.25], ["Pu", "2b", 0, 0, 0], ["Cl", "12i", 0.0806, 0.3332, 0.6139]], "relaxed_in": "r²SCAN+rVV10", "starting_structure": "a calculated one from the Alexandria database"}, "ground_state": {"method": "r²SCAN+rVV10", "program": "dft", "energy_above_hull_meV_per_atom": 60, "magnetic_order": "antiferromagnetic"}, "notes_on_the_results": {"notes": ["Every transition is moved up by 1.13 eV, which makes the least direct gap 2.37 eV, as in HSE06. The band gap in HSE06 is 2.32 eV, and without phonons nothing is absorbed between the two.", "The transition across r²SCAN+rVV10's least direct gap is forbidden or nearly so: its Kane energy 2|p|²/m is under 0.01 eV. The first transition at that point whose mean Kane energy is 1 eV or more lies 2.67 eV higher.", "Direct absorption that is under 1 per μm, but can still matter in a thick piece, begins at the least direct gap of 2.37 eV.", "The polarisations' onsets lie close together: their spread, from where one reaches 1 per μm to where all do, is 0.07 eV.", "Up to 9 eV, the mean ε₂, smoothed by 0.1 eV, has 6 peaks, of which the lowest in energy and the most prominent are 1.8 at 3.1 eV, 5.3 at 5.2 eV, 2.5 at 6.4 eV and 4.2 at 7.2 eV.", "The mean index rises by 0.1491 from 656 to 486 nm, for an Abbe number of 6.5, which doesn't count, since the crystal absorbs at or near those wavelengths.", "Sunlight (AM1.5G) offers 8.7 mA/cm² above the band gap of 2.32 eV, of which a film 500 nm thick on a mirror, with no reflection at its front, absorbs 4.2 by direct transitions. With only the radiative loss of a perfect absorber with that gap, a film's efficiency would be 7.7%.", "The order of its spins splits polarisations that the given structure makes alike, so the spread of the onsets is unsure, and the birefringence may owe something to that order.", "The remaining notes are on the crystal's structure and ground state.", "The ground state's moments on plutonium are the spins alone, without the orbital moments that spin–orbit coupling brings. The real moments on plutonium, and their order, may be quite different, or they may vanish."]}, "run_times": {"this_property": ["HSE06 single point with band energies, with its SCF unconverged, 2 runs (32 atoms, 6 k-points, bands at 7 k-points, spin-polarised): 3.1 to 4.5 min each on 32 vCPUs (Intel Xeon).", "PBEsol+U single point, 2 runs (32 atoms, 4 k-points, spin-polarised): 42 s to 2.3 min each on 4 vCPUs (Intel Xeon).", "PBEsol+U search for the lowest filling of the orbitals (32 atoms, 4 k-points, spin-polarised, light settings): 5.0 min on 4 vCPUs (Intel Xeon).", "HSE06 single point with band energies (32 atoms, 6 k-points, bands at 7 k-points, spin-polarised): 19 min on 32 vCPUs (Intel Xeon).", "r²SCAN+rVV10 single point with independent-particle optics, 2 runs (32 atoms, 54 k-points, spin-polarised): 5.0 min (1 k-point for the optics, 99 empty bands) and 98 min (224 empty bands, k·p interpolation between the k-points) on 16 vCPUs (Intel Xeon).", "Together these used 42 vCPU-hours."]}}